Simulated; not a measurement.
{"formula": "Ni12ZnGe3", "space_group": "P4/mmm", "property": "relaxed structure and formation energy", "method": {"name": "r²SCAN", "program": "dft", "known_error": "On magnetic metals in our tests, it missed measured formation enthalpies by 0.08 eV per atom and volumes by 2% on average. Its competing phases and elements may have used any of our builds. Put on one zero, their energies agreed within 0.13 meV per atom in nine of ten, but about one magnetic run in fifty ended in another state."}, "notes": ["A learned potential took the relaxation's first steps, and DFT finished it. No distortion of lower symmetry was looked for, except any that an order of spins or orbitals brings, so the crystal may be unstable against one.", "The hull is built from a list of measured and predicted phases of these elements, in the same method. Most of those were relaxed by a learned potential and then loosely by DFT, which in a few left the potential's cell as it was.", "In our tests the cohesive energies of 22 transition metals missed by 0.4 eV per atom on average, and a compound carries its elements' errors in proportion.", "The states at the Fermi level are averaged over about 0.1 eV.", "A label such as Ni1 counts that element's sites, in the structure's order.", "The formation energy is relative to ferromagnetic fcc Ni, hcp Zn and diamond Ge.", "Our list of phases has no other structure of this formula, so none was compared.", "r²SCAN can give a metal moments that are too large, or that the real one lacks, and can choose the wrong order."], "caution": "Some of these results are doubtful; see the notes after them.", "structure": {"cell": {"a": 3.533, "c": 14.145}, "sites": [["Ni", "1a", 0, 0, 0], ["Ni", "1b", 0, 0, 0.5], ["Ni", "2g", 0, 0, 0.2516], ["Ni", "4i", 0, 0.5, 0.1256], ["Ni", "4i", 0, 0.5, 0.375], ["Zn", "1c", 0.5, 0.5, 0], ["Ge", "1d", 0.5, 0.5, 0.5], ["Ge", "2h", 0.5, 0.5, 0.2478]], "relaxed_in": "r²SCAN", "before_relaxation": {"source": "a calculated one, made by putting other elements into a structure from the Materials Project or the Crystallography Open Database and relaxing it with the learned potential PET-OMat", "space_group": "P4/mmm", "cell": {"a": 3.57, "c": 14.264}, "sites": [["Ni", "1a", 0, 0, 0], ["Ni", "1b", 0, 0, 0.5], ["Ni", "2g", 0, 0, 0.2518], ["Ni", "4i", 0, 0.5, 0.1259], ["Ni", "4i", 0, 0.5, 0.3753], ["Zn", "1c", 0.5, 0.5, 0], ["Ge", "1d", 0.5, 0.5, 0.5], ["Ge", "2h", 0.5, 0.5, 0.2477]]}}, "values": {"formation_energy_eV_per_atom": -0.209, "energy_above_hull_meV_per_atom": 6, "cohesive_energy_eV_per_atom": 4.52, "band_gap_eV": 0.0, "states_at_fermi_level_per_eV_per_atom": 0.57, "unenhanced_sommerfeld_coefficient_mJ_per_K2_per_mol_of_atoms": 1.35, "density_g_per_cm3": 9.29, "volume_Å3_per_atom": 11.04, "magnetic_order": "ferromagnetic", "kind_of_order_is_decided_in_this_method": false, "net_moment_μB_per_formula_unit": 2.53, "dimensions_of_bonding": 3, "is_polar": false, "nearest_neighbours_Å": {"Ni–Ge": 2.47, "Ni–Ni": 2.48, "Ni–Zn": 2.5}, "neighbours": {"Ni1": "4 Zn at 2.50 Å and 8 Ni at 2.51 Å [cuboctahedron]", "Ni2, Ni3 and Ni5": "4 Ge at 2.50 to 2.52 Å and 8 Ni at 2.48 to 2.51 Å [cuboctahedron]", "Ni4": "2 Ge at 2.47 Å, 8 Ni (4 at 2.50 and 4 at 2.51 Å) and 2 Zn at 2.51 Å [cuboctahedron]", "Zn": "12 Ni (4 at 2.50 and 8 at 2.51 Å) [cuboctahedron]", "Ge1 and Ge2": "12 Ni at 2.47 to 2.52 Å [cuboctahedron]"}, "shortest_distances_of_other_pairs_Å": {"Zn–Ge": 3.5, "Zn–Zn": 3.53, "Ge–Ge": 3.53}, "lowest_mixture_of_other_formulas": [{"formula": "Ni3Ge", "space_group": "Pm-3m", "share_of_atoms": 0.75, "formation_energy_eV_per_atom": -0.244, "structure_is_from": "the Materials Project"}, {"formula": "NiZn", "space_group": "P4/mmm", "share_of_atoms": 0.125, "formation_energy_eV_per_atom": -0.254, "structure_is_from": "the Materials Project"}, {"formula": "Ni", "share_of_atoms": 0.125}], "energy_above_that_mixture_meV_per_atom": 6}, "notes_on_the_results": {"notes": ["The relaxed crystal is itself among the listed phases, one from Alexandria.", "The magnetic order is undecided, since the lowest states are too close to rank with confidence."]}, "run_times": {"relaxation_and_ground_state": ["The learned potential PET-OMat, first guess at the structure, which DFT may not use (16 atoms): 7 s on 4 vCPUs (AMD EPYC).", "r²SCAN single point, 15 runs (16 atoms): from 18 s (256 k-points, light settings) to 2.4 min (256 k-points, spin-polarised, light settings) on 4 vCPUs (Intel Xeon), summing to 16 min.", "r²SCAN single point, 21 runs (spin-polarised): from 17 s (16 atoms, 256 k-points, light settings) to 2.5 min (32 atoms, 128 k-points, light settings) on 16 vCPUs, summing to 16 min.", "r²SCAN relaxation (16 atoms, 256 k-points, spin-polarised, 5 steps): 20 s on 16 vCPUs (AMD EPYC).", "r²SCAN single point, 10 runs (32 atoms, 128 k-points, spin-polarised, light settings): 1.7 to 11 min each on 16 vCPUs, summing to 40 min.", "r²SCAN single point (32 atoms, 128 k-points, spin-polarised, light settings): 8.3 min on 32 vCPUs (Intel Xeon).", "r²SCAN single point with band energies (16 atoms, 1,352 k-points, bands at 141 k-points, spin-polarised): 77 s on 16 vCPUs (Intel Xeon).", "Together these used 21 vCPU-hours."]}}